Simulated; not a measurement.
{"formula": "MgAlO(PO4)", "space_group": "P2_1/c", "property": "Seebeck coefficient against doping and temperature", "of": {"carriers": "holes"}, "method": {"name": "Boltzmann equation at a constant relaxation time, on HSE06's bands with spin–orbit coupling, as our own script fitted them to its levels and r²SCAN's", "program": "The DFT code and BoltzTraP2 26.3.1", "known_error": "In our only tests with gaps over 1 eV in r²SCAN, on three oxides and TiCoSb, whose gaps reach 2.2 eV, it fell short of all 14 measured coefficients, typically by a third. Our checks add no k-points between the lines that a note describes, so a value can occasionally be off by several times what they show, above all where many bands cross near an edge, as in a supercell."}, "notes": ["Each mass is that of one parabolic band with as many holes and the same conductivity or Seebeck coefficient.", "The values without an axis are for grains of all orientations side by side. In so low a symmetry the axes are the conductivity's principal ones, which are found anew at each doping and temperature.", "While one sign of carrier conducts, the coefficient depends on how the relaxation time changes with energy, and not on its length. The second set of values has scattering in proportion to the density of states, which in doped crystals missed measurements by more, nearly always falling short, and sometimes had the wrong sign.", "Doping only moves the Fermi level in the static crystal's bands, which is crude at 10²¹ per cm³. Phonon drag and polarons are left out, and whether the crystal can be so doped or so heated isn't calculated.", "The remaining notes are on the crystal's structure and ground state.", "The gap in r²SCAN is typically 20 to 30% too narrow, by our tests."], "caution": "Some of these results are doubtful; see the notes after them.", "values": {"net_doping_per_cm3": [1e+18, 1e+19, 1e+20, 1e+21], "seebeck_coefficient_microvolt_per_K": {"300 K": [719, 521, 325, 144], "600 K": [801, 602, 404, 211], "900 K": [836, 638, 439, 242]}, "seebeck_coefficient_with_scattering_by_density_of_states_microvolt_per_K": {"300 K": [663, 465, 269, 93], "600 K": [752, 554, 356, 166], "900 K": [805, 607, 409, 215]}, "seebeck_coefficient_by_axis_microvolt_per_K": {"best conducting": {"300 K": [722, 524, 328, 147], "600 K": [804, 606, 408, 214], "900 K": [837, 639, 440, 242]}, "second": {"300 K": [null, null, null, null], "600 K": [null, null, null, null], "900 K": [847, 649, 451, 252]}, "third": {"300 K": [723, 525, 329, 157], "600 K": [null, null, null, null], "900 K": [null, null, null, null]}}, "conductivity_over_relaxation_time_1e18_per_ohm_m_s": {"300 K": [0.0057, 0.057, 0.56, 5.0], "600 K": [0.004, 0.04, 0.39, 3.6], "900 K": [0.003, 0.03, 0.29, 2.8]}, "conductivity_over_relaxation_time_by_axis_1e18_per_ohm_m_s": {"best conducting": {"300 K": [0.0071, 0.071, 0.7, 6.2], "600 K": [0.0051, 0.051, 0.5, 4.7], "900 K": [0.0038, 0.038, 0.38, 3.6]}, "second": {"300 K": [null, null, null, null], "600 K": [null, null, null, 3.1], "900 K": [0.0026, 0.026, 0.26, 2.5]}, "third": {"300 K": [0.0043, 0.043, 0.42, 3.7], "600 K": [0.0032, 0.032, 0.32, null], "900 K": [null, null, null, null]}}, "fermi_level_below_the_valence_band_top_eV": {"300 K": [-0.16, -0.1, -0.03, 0.04], "600 K": [-0.37, -0.25, -0.13, -0.01], "900 K": [-0.61, -0.43, -0.25, -0.07]}, "conductivity_mass_in_electron_masses": {"300 K": [4.9, 5.0, 5.0, 5.7], "600 K": [7.1, 7.1, 7.2, 7.8], "900 K": [9.5, 9.5, 9.6, 10]}, "seebeck_mass_in_electron_masses": {"300 K": [5.7, 5.8, 5.8, 5.7], "600 K": [5.4, 5.4, 5.4, 5.3], "900 K": [4.7, 4.7, 4.7, 4.6]}, "highest_power_factor_over_relaxation_time_1e10_W_per_m_K2_s": {"300 K": 10, "600 K": 16, "900 K": 16}, "doping_at_that_power_factor_per_cm3": {"300 K": 8e+20, "600 K": 1e+21, "900 K": 1e+21}, "seebeck_coefficient_at_that_power_factor_microvolt_per_K": {"300 K": 160, "600 K": 211, "900 K": 242}, "gap_of_these_bands_eV": 6.97}, "structure": {"cell": {"a": 7.125, "b": 10.326, "c": 5.262, "beta": 90.31}, "sites": [["Mg", "4e", 0.0204, 0.1426, 0.0928], ["Al", "4e", 0.3597, 0.1705, 0.6758], ["P", "4e", 0.2208, 0.5936, 0.913], ["O", "4e", 0.0896, 0.685, 0.0598], ["O", "4e", 0.1164, 0.5397, 0.6797], ["O", "4e", 0.2712, 0.2099, 0.9727], ["O", "4e", 0.2781, 0.0166, 0.5916], ["O", "4e", 0.3957, 0.6672, 0.828]], "relaxed_in": "r²SCAN", "starting_structure": "a calculated one from the Materials Project"}, "ground_state": {"method": "r²SCAN", "program": "dft", "energy_above_hull_meV_per_atom": 2, "magnetic_order": "none"}, "notes_on_the_results": {"notes": ["The bands are r²SCAN's, corrected by a fit to HSE06's own levels at 37 k-points. Near the edges the fit misses a point that is left out of it by about 1 meV, on average.", "The bands have a gap of 6.97 eV, against a gap of 5.82 eV in r²SCAN with spin–orbit coupling.", "Within 0.3 eV of their top, the valence bands have maxima at a point near k = (0.5, 0.25, 0) (2 valleys), at the zone-boundary point k = (0.5, 0.5, 0) (one valley, 0.04 eV lower), at the zone-boundary point k = (0.5, 0, 0) (one valley, 0.06 eV lower), at the zone-boundary point k = (0.5, 0, 0) (one valley, 0.12 eV lower) and further off at other points. Here k is in the reciprocal axes of the conventional cell. Valleys with a barrier of under 15 meV between them count as one. Where two bands cross, the interpolation can make the crossing look like a valley.", "The sums count the calculated bands' states within 1.2 eV of the band edges, with BoltzTraP2's limit on the Fermi function's argument (fd._FD_XMAX) set to 60. For the second set, our script finds the mean squared velocity at each energy in bins of 0.005 meV, on up to eight randomly shifted k-meshes.", "BoltzTraP2 interpolated the bands from 438 k-points that symmetry leaves distinct, and misses further points near the edges by about 1 meV. The crystal's lattice planes lie up to 10.3 Å apart, so each k-point near a band edge was put on a line of 12 across the zone, at right angles to those planes. As a check, the sums were repeated with lines of half as many, and with a Fourier series that is smoother from one line to the next, each time with other random shifts. That changes the given tables of Seebeck coefficients and conductivities by 5% or less, with a coefficient's size taken as at least 86 μV/K and at most 500. Any that it changes by over 5%, or doesn't give, is null, as is an axis's coefficient wherever its conductivity is. So is any mass or power factor that rests on one, or itself changes by over 10%, or whose best doping isn't settled.", "The highest power factor is sought among the dopings of 10¹⁷ to 10²¹ per cm³ that give the coefficient the carriers' own sign, and leave the Fermi level within 0.5 eV of the gap. At 600 and 900 K it is still rising at one of those limits."]}, "run_times": {"this_property": ["r²SCAN+SOC single point with band energies, 6 runs (32 atoms, 36 k-points): from 20 s (bands at 7 k-points) to 52 s (bands at 56 k-points) on 16 vCPUs (AMD EPYC), summing to 3.8 min.", "Gaussian-process model of a hybrid's correction to the bands, 3 runs: 2 s each on 4 vCPUs (AMD EPYC), summing to 6 s.", "HSE06+SOC single point with band energies, 4 runs (32 atoms, 12 k-points, light settings): from 68 s (bands at 6 k-points) to 96 s (bands at 9 k-points) on 32 vCPUs (AMD EPYC), summing to 5.5 min.", "r²SCAN+SOC single point with band energies, 4 runs (32 atoms, 36 k-points, bands at 71 k-points): 1.8 to 4.2 min each on 16 vCPUs (Intel Xeon), summing to 10 min.", "BoltzTraP2, band interpolation and Boltzmann transport, 3 runs (32 atoms, 17 bands): from 25 s to 31 s (both of those: 438 irreducible k-points) on 4 vCPUs (AMD EPYC), summing to 84 s.", "BoltzTraP2, band interpolation and search for valleys (32 atoms, 17 bands, 160 irreducible k-points): 4 s on 4 vCPUs (AMD EPYC).", "Together these used 6.8 vCPU-hours."]}}